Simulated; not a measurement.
{"formula": "Ag5Te6", "space_group": "C2/m", "property": "Bader charges", "method": {"name": "r²SCAN+rVV10, with Bader's analysis of the density", "program": "our DFT code", "known_error": "In our tests on over 100 crystals, our DFT code's and VASP's mean charges of an element differed by 0.01 e in the median, and by about 0.3 e at most, in perchlorates, where our DFT code's match a calculation with all the electrons."}, "notes": ["A Bader charge is not an oxidation state: in a salt it's usually smaller, and in an alloy it also counts how the atoms share the space.", "Our own script averages the atoms' charges, and gives any maximum of the density on a bond between two like atoms of a non-metal or metalloid to those atoms.", "Electrons between the atoms, as in an electride, count as an atom's unless the density has a maximum there.", "The values leave out spin–orbit coupling."], "values": {"mean_charges_e": {"Ag": 0.15, "Te": -0.13}, "mean_basin_volumes_Å3": {"Ag": 19.1, "Te": 31.5}}, "structure": {"cell": {"a": 6.957, "b": 12.282, "c": 7.117, "beta": 110.64}, "sites": [["Ag", "2a", 0, 0, 0], ["Ag", "4g", 0, 0.3256, 0], ["Ag", "4h", 0, 0.1619, 0.5], ["Te", "4i", 0.2526, 0, 0.7737], ["Te", "8j", 0.2459, 0.1676, 0.261]], "relaxed_in": "r²SCAN+rVV10", "starting_structure": "a calculated one from the Alexandria database"}, "ground_state": {"method": "r²SCAN+rVV10", "program": "our DFT code", "energy_above_hull_meV_per_atom": 93, "magnetic_order": "none"}, "run_times": {"this_property": ["Our DFT code, r²SCAN+rVV10 single point with Bader charges (11 atoms, 288 k-points): 31 s on 16 vCPUs (Intel Xeon)."]}}